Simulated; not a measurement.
{"step": "SiH2F* → SiHF* + H*", "face": "δ-Ni₂Si(100)", "about": "Part of a network of reactions for the thermal atomic layer deposition of Ni2Si on itself. The slab was cut from the crystal at rev-vdW-DF2's lattice (a = 5.016, b = 3.715, c = 7.040 Å), and is 6.9 Å thick, with its lowest 44% of atoms held and Ni outermost. In rev-vdW-DF2 it had the lowest surface energy, by only 1 to 3%, of 57 endings of 9 low-index faces that aren't polar, each in its smallest cell, at chemical potentials midway between those of the film's equilibria with its two neighbouring solids. In rev-vdW-DF2's tests of this slab with Cl, CO and an adatom, a finer k-mesh than the energies' moved an energy of adsorption by up to 0.007 eV (0.5%), a wider cell (where the site was the same) by 0.009 eV (0.7%), and more held layers by 0.07 eV (5.0%), where the percentages are of those energies' mean size. The film is taken to be this form of the crystal, though it may grow in another, or be amorphous.", "method": "Plane-wave PAW DFT in our DFT code. rev-vdW-DF2 made the structures and vibrations, from starts that learned potentials proposed, and r²SCAN+rVV10, optB88-vdW and RPBE are single points on those structures. optB88-vdW is close kin to rev-vdW-DF2, so their agreement shows little, and RPBE has no dispersion, so it binds large fragments too weakly. A star marks what is adsorbed. Each fragment is alone in its cell on a clean face, where a film that grows is crowded and rough. Energies are electronic, with no zero-point energy unless they say so. The slab is Ni48Si24, with its lowest 32 atoms held, in a cell of 1.05 nm² by 22.5 Å, with a dipole correction. Its k-mesh is 2×2 shifted for structures and 3×3 for energies, which are extrapolated from a Gaussian smearing of 0.2 eV. Each energy had a search for lower electronic states. rev-vdW-DF2's also tested for a magnet, and the other methods have spin only where it found one. Wavenumbers are with the slab held still, so by the reduced mass the stretch of a bond to one of its atoms is too low, by up to about half where that atom is much the lighter. Reactants and products are each at their lowest found, and apart, from runs that aren't among those timed here. Atoms count as bonded within 1.22 times the sum of their covalent radii plus 0.1 Å, and hollows of different stacking aren't told apart.", "search": "The learned potential PET-MAD began 18 scans and 40 guesses with the bonds half made, and refined the lowest, which it also tried at 24 other places. Another learned potential climbed from 32 copies of the lowest tops. DFT tried 2 of the lowest paths, and a lower one may exist. Moves between sites and conformers are taken to be faster than the step. One calculator jumped between all these structures, which is the likely cause of any warning on its trajectory's energy.", "known_errors": ["Against 15 barriers of small molecules on Ru, Rh, Ir and NiAl, derived from measurements (three are those of functionals that match molecular beams, one of them RPBE), the mean absolute error was 0.41 eV (46% of the mean size) in rev-vdW-DF2, 0.50 (55%) in r²SCAN+rVV10, 0.35 (39%) in optB88-vdW and 0.16 (18%) in RPBE. On average rev-vdW-DF2 put the 7 from the gas 0.56 eV (77%) too low, the 5 splittings on the surface 0.29 eV (31%) too low and the 3 recombinations 0.28 eV (22%) too high. In rev-vdW-DF2, 29 differences between them of over 0.2 eV (0.87 on average) were 58% off, and 86% had the right sign. So rev-vdW-DF2 missed our pass mark (0.2 eV and 25%, with differences under 50% off and 85% right in sign). RPBE met it. Trends between faces are barely tested. No measured case had a halogen, a precursor or a large ligand, or was on Mo or a silicide.", "A random 162 steps were searched again on PET-MAD alone, about three times as hard and from another seed. In rev-vdW-DF2 its top was over 0.1 eV lower (about 14% of a typical barrier) in 24, and that much higher in 11. Only 10 of the lower ones were converged saddles that lead to the products, and those were at most 0.5 eV lower.", "As a test of the program alone, VASP made r²SCAN+rVV10 single points on the same structures for 1099 steps of smaller fragments without spin. Its barriers differed from our DFT code's by a mean 0.004 eV (0.6% of their mean size), and by at most 0.03."], "outcome": "The top is a saddle that was converged on DFT's forces, with a negative curvature along its mode. DFT relaxations from its two sides gave the structures before and after it. Those could stop at 0.05 eV/Å, so either may be a shelf and no true minimum.", "top_above_the_reactants_eV": {"rev-vdW-DF2": 0.31, "r²SCAN+rVV10": 0.38, "optB88-vdW": 0.35, "RPBE": 0.3, "range": "0.08 eV, 24% of their mean size (0.07 eV without RPBE)"}, "reaction_energy_eV": {"rev-vdW-DF2": 0.32, "r²SCAN+rVV10": 0.41, "optB88-vdW": 0.34, "RPBE": 0.3, "range": "0.11 eV, 32% of their mean size (0.09 eV without RPBE)", "signs": "agree"}, "rates": {"about": "By transition-state theory, at kT/h over the highest in free energy of the top and the two sides, with no tunnelling, diffusion or count of equivalent paths. Where two fragments meet, a constant is per site, and is to be multiplied by both coverages. The adsorbate's atoms vibrate harmonically on a rigid slab, with imaginary modes and those under 50 cm⁻¹ raised to that, which understates the entropy of what is loosely bound.", "°C": [200, 300, 400], "forward": {"rev-vdW-DF2_zero_point_change_to_the_top_eV": -0.07, "rev-vdW-DF2_prefactor_over_the_top_at_300_°C_per_s": "1.7e+13", "log10_rate_constant_per_s": {"rev-vdW-DF2": [10.5, 11.1, 11.5], "r²SCAN+rVV10": [9.6, 10.4, 11.0], "optB88-vdW": [10.2, 10.8, 11.3], "RPBE": [10.7, 11.2, 11.6], "range": [1.1, 0.8, 0.6], "range_without_RPBE": [0.9, 0.7, 0.5]}}, "backward": {"rev-vdW-DF2_zero_point_change_to_the_top_eV": -0.02, "rev-vdW-DF2_prefactor_over_the_top_at_300_°C_per_s": "5.9e+12", "log10_rate_constant_per_s": {"rev-vdW-DF2": [13.0, 13.1, 13.0], "r²SCAN+rVV10": [13.0, 13.1, 13.1], "optB88-vdW": [12.9, 12.9, 12.9], "RPBE": [12.9, 12.9, 12.9], "range": [0.1, 0.2, 0.2], "range_without_RPBE": [0.1, 0.2, 0.2]}}}, "in_rev-vdW-DF2": {"apart": {"SiH2F*": "Si to 3 Ni and 1 Si; H to 1 Ni (×2)", "SiHF*": "Si to 3 Ni and 1 Si; H to 1 Ni", "H*": "H to 2 Ni"}, "along_the_path": {"before": {"eV_against_the_top_on_the_structures_mesh": -0.3, "parting_Si2–H4_Å": 1.65, "bonded": "Si to 3 Ni and 1 Si; H to 1 Ni (×2)"}, "top": {"eV_against_the_top_on_the_structures_mesh": 0.0, "parting_Si2–H4_Å": 2.27, "bonded": "Si to 3 Ni; H to 1 Ni (×2)"}, "after": {"eV_against_the_top_on_the_structures_mesh": -0.08, "parting_Si2–H4_Å": 2.77, "bonded": "Si to 3 Ni; H to 1 Ni; H to 2 Ni"}}, "at_the_top": {"bonds_to_the_slab_Å": {"Si2–Ni(s)": [2.17, 2.22, 2.46], "H3–Ni(s)": [1.62], "H4–Ni(s)": [1.54]}, "own_bonds_Å": {"F1–Si2": 1.61, "Si2–H3": 1.68}, "bader_charge_e": 0.16, "bader_charges_e": {"F1": -0.86, "Si2": 1.67, "H3": -0.47, "H4": -0.18}, "work_function_eV": {"clean": 4.95, "with_it": 5.17}, "d_band_centre_of_the_bonded_atoms_when_clean_eV": -1.52, "largest_move_of_a_slab_atom_Å": 0.47, "wavenumbers_cm-1": "533i 75 144 205 237 331 412 533 840 1072 1517 1689", "structure_Å": "F1 0.00 0.00 2.31; Si2 0.72 0.75 1.09; H3 0.48 2.35 1.53; H4 2.98 1.03 1.11; Ni(s) 0.46 0.49 -1.34; Ni(s) -0.16 2.50 0.05; Ni(s) 2.49 0.02 0.06"}}, "run_times": ["a search for a fragment's poses with the learned potential PET-MAD (76 atoms): 125 s on 16 vCPUs (AMD EPYC).", "a search for a step's saddles with the learned potential PET-MAD (76 atoms): 871 s on 16 vCPUs (Intel Xeon).", "rev-vdW-DF2 search for a saddle and its ends in our DFT code, with the learned potential PET-MAD choosing the steps (76 atoms): 321 s on 16 vCPUs (AMD EPYC).", "rev-vdW-DF2 relaxation of a slab in our DFT code (72 atoms): 23 s on 16 vCPUs (AMD EPYC).", "rev-vdW-DF2 single point on a slab in our DFT code, with a search for lower electronic states, 3 runs (72 to 76 atoms): 21 to 215 s each on 16 vCPUs (AMD EPYC).", "r²SCAN+rVV10 single point on a slab in our DFT code, with a search for lower electronic states, 2 runs (72 to 76 atoms): 89 to 268 s each on 16 vCPUs (AMD EPYC).", "optB88-vdW single point on a slab in our DFT code, with a search for lower electronic states, 2 runs (72 to 76 atoms): 32 to 41 s each on 16 vCPUs (AMD EPYC).", "RPBE single point on a slab in our DFT code, with a search for lower electronic states, 2 runs (72 to 76 atoms): 26 to 30 s each on 16 vCPUs (AMD EPYC).", "searches for saddles and their ends with a learned potential, and not DFT (76 atoms): 27 s on one shared H100.", "rev-vdW-DF2 force constants of an adsorbate by finite differences in our DFT code (76 atoms): 531 s on 16 vCPUs (Intel Xeon)."]}